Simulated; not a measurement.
{"formula": "Ba2In4GaAl3", "space_group": "P-4m2", "property": "optical response and colour of a metal", "method": {"name": "r²SCAN", "program": "our DFT code", "known_error": "In our tests on 21 metals, its reflectance near 633 nm missed the measured one by 4 percentage points in the median, but by 19 to 28 in copper, TiN and AuAl₂, and in an earlier test by 38 in VN."}, "notes": ["The spectrum is that of independent particles, without local fields or spin–orbit coupling. The free electrons' damping isn't calculated, but taken as 0.1 eV. The transitions between bands are smeared by 0.1 eV, and their lifetimes, which would smooth peaks and dips, are left out.", "A reflectance is a flat surface's at normal incidence, and the colour is that of its mirror reflection in daylight. They and ε are means over polarisations. The film is free-standing and has that mean ε, and the sunlight is AM1.5G. The sphere is far smaller than the wavelength, and a value for a range is a mean over photon energy.", "The lowest plasmon is taken as the first energy at which ε₁ rises through zero with an ε₂ under 2, or under 5 if that zero is sharp. The strongest peak of energy loss can lie far higher. Over 8 eV ε₁ often grazes zero, so the plasmon can be many eV wide, and another zero could have counted. Its energy hasn't been tested against measurement."], "structure": {"cell": {"a": 4.804, "c": 11.556}, "sites": [["Ba", "2g", 0, 0.5, 0.2541], ["In", "1a", 0, 0, 0], ["In", "1b", 0.5, 0.5, 0], ["In", "2g", 0, 0.5, 0.6293], ["Ga", "1c", 0.5, 0.5, 0.5], ["Al", "1d", 0, 0, 0.5], ["Al", "2g", 0, 0.5, 0.8663]], "relaxed_in": "r²SCAN", "starting_structure": "a calculated one from the Alexandria database"}, "values": {"unscreened_plasma_energy_of_free_electrons_eV": 3.59, "least_unscreened_plasma_energy_over_polarisations_eV": 1.96, "polarisation_of_plasmon_and_onset": "across c", "lowest_plasmon_eV": 11.12, "interband_onset_eV": null, "reflectance_percent": {"450 nm": 65, "550 nm": 61, "633 nm": 58, "650 nm": 57}, "permittivity_at_633_nm": {"ε1": 2.6, "ε2": 28}, "interband_ε2": {"0.5 eV": 40, "0.75 eV": 31, "1 eV": 21, "1.25 eV": 23, "1.5 eV": 28, "2 eV": 28, "3 eV": 16, "5 eV": 4.2}, "colour_CIELAB": {"L*": 82, "a*": 0, "b*": -4, "C*": 4}, "sunlight_absorbed_by_an_opaque_piece_percent": 39, "daylight_through_a_10_nm_film_percent": 15, "width_of_hyperbolic_range_eV": 0.0, "absorption_of_a_small_sphere_in_water_um2_per_um3": {"400 to 700 nm": 11, "700 to 1350 nm": 4.7}, "mean_interband_ε2_from_800_to_2500_nm": 27}, "ground_state": {"method": "r²SCAN", "program": "our DFT code", "energy_above_hull_meV_per_atom": 37, "magnetic_order": "none"}, "repeats": [{"of": "a metal's optical spectrum", "report": ["Where the record gives no value, any figure that this repeat has for it isn't a value either.", "Optical spectrum by independent particles, in VASP with r²SCAN, on the structure that r²SCAN relaxed in our DFT code, without local fields or spin–orbit coupling. It takes from our DFT code what the highest bands add to ε₁. The free electrons' damping isn't calculated, but taken as 0.1 eV. VASP smears the transitions by 0.18 eV, against 0.1 in our DFT code, so more of the lowest ones' absorption can show at 0.5 eV. VASP's usual k-meshes left some of the spectrum's values unsettled, so they are all from a denser run.", "The free electrons' plasma energy is 3.73 eV (4.4 across c and 1.9 along c). The plasmon is given for light polarised across c, where the crystal conducts best. That polarisation's ε₁ first rises through zero at 1.37 eV, but with an ε₂ of 23 that is too damped to count as a plasmon. The lowest zero that is sharp, or has little loss, is the plasmon at 11.14 eV.", "The transitions between bands give a mean ε₂ of 53 at 0.5 eV, 23 at 1 eV, 28 at 2 eV, 16 at 3 eV and 4.4 at 5 eV. Up to 8 eV, it has a peak of 28 at 1.9 eV. For light polarised across c, their ε₂ is already over 1 at 0.3 eV, the lowest energy that is looked at, so no onset is given. A clear window, in which it stays under 1 just above the plasmon, is looked for only where the plasmon lies under 5 eV.", "At 633 nm (1.96 eV) the mean ε is 1.3 + 28i, which carries no surface plasmon at this wavelength, so that the quality −ε₁/ε₂ counts as 0, and a flat surface reflects 59%, as a mean over polarisations. By axis, ε is −0.83 + 27i across c and 5.6 + 30i along c.", "It reflects 64% at 450 nm, 60% at 550 nm and 58% at 650 nm. In daylight that is a lightness L* of 82, with a* = 0 (red is positive and green negative) and b* = −4 (yellow is positive and blue negative), for a chroma of 4.", "An opaque piece absorbs 38% of sunlight (AM1.5G), and a free film 10 nm thick, with its ε averaged over directions, would pass 16% of daylight.", "A sphere of it in water, far smaller than the wavelength, has a cross-section for absorption, in μm² for each μm³, of 11 from 400 to 700 nm and 4.7 from 700 to 1350 nm, as means over photon energy. It has no strong, clear peak between 0.5 and 5 eV, but rises to 109 by 5 eV. The sphere's plasmon needs ε₁ near −3.5 and a small ε₂.", "From 800 to 2500 nm the transitions between bands give a mean ε₂ of 28. Within that range their ε₂ is 53 at 0.5 eV, 31 at 0.75 eV, 23 at 1 eV, 23 at 1.25 eV and 27 at 1.5 eV.", "From 0.52 eV to 1.36 eV, ε₁ is negative for one polarisation and positive for another, and that is the widest of several such stretches. But to count as hyperbolic it has to be larger in size than ε₂ in both, and no such range is 0.05 eV wide. Within that stretch it comes nearest at 0.74 eV, where ε is −42 + 44i across c and 16 + 16i along c.", "These values are from the mean of the spectra on several k-meshes, whose plasma energies are 3.5, 3.7 and 3.9 eV. The scatter of the plasma energy between VASP's k-meshes moves the following too much for them to count, so they are set aside: plasma energy of the free electrons, 3.73 eV."]}], "notes_on_the_results": {"notes": ["The free electrons' plasma energy is 3.59 eV (4.2 across c and 2.0 along c). The plasmon is given for light polarised across c, where the crystal conducts best. That polarisation's ε₁ first rises through zero at 1.35 eV, but with an ε₂ of 21 that is too damped to count as a plasmon. The lowest zero that is sharp, or has little loss, is the plasmon at 11.12 eV.", "Up to 8 eV, the mean ε₂ of the transitions between bands has a local peak of 29 at 1.6 eV. For light polarised across c, the ε₂ of the transitions between bands is already over 1 at 0.3 eV, the lowest energy that is looked at, so no onset is given. A clear window, in which it stays under 1 just above the plasmon, is looked for only where the plasmon lies under 5 eV.", "The absorption of a small sphere of it in water has no strong, clear peak between 0.5 and 5 eV, but rises to 111 μm² per μm³ by 5 eV. The sphere's plasmon needs ε₁ near −3.5 and a small ε₂.", "From 0.49 eV to 1.34 eV, ε₁ is negative for one polarisation and positive for another, and that is the widest of several such stretches. But to count as hyperbolic it has to be larger in size than ε₂ in both, and no such range is 0.05 eV wide. Within that stretch it comes nearest at 0.73 eV, where ε is −41 + 44i across c and 15 + 16i along c."]}, "run_times": {"this_property": ["Our DFT code, r²SCAN single point with independent-particle optics (10 atoms, 256 k-points, 128-point k-mesh for the optics, 133 bands, k·p interpolation between the k-points): 1.7 min on 4 vCPUs (AMD EPYC)."]}}